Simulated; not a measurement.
{"formula": "RbIO4", "space_group": "I4_1/a", "property": "point defect", "of": {"defect": "interstitial Li"}, "method": {"name": "HSE06 supercell at one k-point, with the atoms held where r²SCAN left them after a search in PBEsol, and corrected for its size", "program": "VASP 6.6.1, with our DFT code for the band gap and the permittivities, and pydefect 0.10.1 for the correction"}, "notes": ["Charges from +1 to −1 were calculated, in a supercell of 60 atoms whose images lie 11.4 Å apart. There, at one mean-value k-point, away from Γ, VASP relaxed seven defect structures with PBEsol, and then, with r²SCAN, the best at each charge that the defect held. A relaxation stops, often at its first step in the second functional, once it is predicted to gain under 4 meV more in the first or 8 meV in the second, and that gain is counted. One that runs out of steps may have up to 50 meV left. The size correction (after Kumagai and Oba) uses a static permittivity of 4.9 to 5.6 by axis.", "Only its likeliest places were calculated, so a lower one may have been missed. Only the nearest neighbours are listed, so longer bonds may be left out.", "The remaining notes are on the crystal's structure and ground state.", "The gap in r²SCAN is typically 20 to 30% too narrow, by our tests."], "caution": "Some of these results are doubtful; see the notes after them.", "values": {"host_band_gap_eV": 4.57, "stable_charges": [1, 0], "further_charges_may_be_stable": true, "transition_levels": [{"charges": "+1/0", "above_valence_band_eV": 3.75, "below_conduction_band_eV": 0.81}]}, "structure": {"origin_choice": 2, "cell": {"a": 5.954, "c": 12.894}, "sites": [["Rb", "4a", 0, 0.25, 0.125], ["I", "4b", 0, 0.25, 0.625], ["O", "16f", 0.1263, 0.0386, 0.7027]], "relaxed_in": "r²SCAN", "starting_structure": "a measured one from the Crystallography Open Database"}, "ground_state": {"method": "r²SCAN", "program": "our DFT code", "energy_above_hull_meV_per_atom": 93, "magnetic_order": "none"}, "notes_on_the_results": {"notes": ["VASP then ran HSE06 on two of the defect's structures and on the perfect cell, with the atoms held. Those are the states that were stable in r²SCAN or might become so, and the hybrid hasn't tested any other charge. The valence-band top is the perfect cell's highest level, moved by r²SCAN's step from its k-point to the true top, and the gap of 4.6 eV is HSE06's by our DFT code. These values leave out spin–orbit coupling, which hardly changes the ground state's gap.", "As the Fermi level rises through the gap, the defect's charge goes from +1 to 0. (+1/0) lies 3.75 eV above the valence-band top and 0.81 eV below the conduction-band bottom. No negative state was found to be stable in the gap (but no starting structure put a second electron into the first one's distortion).", "Counting from the valence-band top, the study from r²SCAN's energies, in the same gap, has (+1/0) at 2.72 eV. That study's energy at a charge of 0 isn't plain r²SCAN's, whose self-interaction tends to spread a carrier. The trapped electron's energy is taken from its orbital, as calculated in the same structure without that carrier. Not all of that study's levels are settled.", "At a charge of +1, it has 5 O at 2.04 to 2.45 Å. At a charge of 0, with one unpaired electron and 72% of the atoms' spin on two O, it has 5 O at 1.92 to 2.29 Å.", "With self-interaction taken out, the study in r²SCAN traps an electron 1.84 eV from the conduction-band bottom, at a charge of 0. Methods can differ by half an eV or more on such a carrier, even on one structure.", "HSE06 often makes so wide a gap too narrow, by a few tenths of an eV or, in the widest, by over 2 eV, so levels may lie further from one edge or both than is given, and one just inside the true gap may be missed."], "on_the_method": {"known_error": "This sort of defect wasn't checked systematically, but donors' levels deeper than 0.1 eV were 0.3 eV from measured ones on average, and anion vacancies' 0.5 eV."}}, "run_times": {"this_property": ["Our DFT code, r²SCAN single point (12 atoms, 36 k-points): 10 s on 4 vCPUs (Intel Xeon).", "Our DFT code, HSE06 single point with band energies (12 atoms, 32 k-points, bands at 1 k-point): 41 s on 16 vCPUs (Intel Xeon).", "Our DFT code, r²SCAN single point with band energies (12 atoms, 75 k-points, bands at 4 k-points): 18 s on 4 vCPUs (Intel Xeon).", "Our DFT code, r²SCAN DFPT Γ-point phonons, permittivity and Born charges with their ground state (12 atoms, 36 k-points, further k-points of its own for the field's response): 31 s on 16 vCPUs (Intel Xeon).", "pydefect, finite-size charge corrections, 15 runs: 2 s each on 4 vCPUs, summing to 30 s.", "Its runs, timed or not, include those on the perfect crystal, and the semilocal search for the defect's structures."]}}